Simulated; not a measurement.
{"title": "On fluorinated bixbyite Y₂O₃(111), with 3.1 F per nm², one Y atom takes 2 NMe₂ in exchange for the surface's halide", "sort": "ligand exchange", "process": "A model of a step in thermal atomic layer etching. Materials and reagents are varied systematically, so this pair needn't be a known or workable etch.", "surface": "fluorinated bixbyite Y₂O₃(111), with 3.1 F per nm². The reacting atom is one of the top Y atoms, chosen for its bonds to F. It starts with 3 O and 3 F as neighbours, of which no F is terminal.", "notation": "Each energy is that of its equation's right side less the left, so it's negative where energy is released. What isn't in square brackets is a gas. NMe₂ is dimethylamide.", "series": [{"series": "On fluorides and fluorinated surfaces, a metal atom takes 2 NMe₂ in exchange for the surface's halide", "what_changes": "the surface", "here": "fluorinated bixbyite Y₂O₃(111), with 3.1 F per nm²"}, {"series": "On fluorinated bixbyite Y₂O₃(111), with 3.1 F per nm², one Y atom takes 2 of an anionic ligand in exchange for the surface's halide", "what_changes": "the ligand", "here": "NMe₂"}, {"series": "On fluorinated bixbyite Y₂O₃(111), with 3.1 F per nm², one Y atom takes one NMe₂ after another", "what_changes": "their number", "here": 2}], "method": {"slab": "The slab was cut from the bulk crystal, with 3 trilayers, of which the lowest is held. Some of the top layer's O were each exchanged for two F, at places that were sought with the learned potential PET-MAD and ranked in r²SCAN+rVV10. Its back has the same ending, which is held too. For this record DFT relaxed all but the 43 held atoms of the slab's 126 (Y₄₈O₆₆F₁₂), in a periodic cell of 14.97 by 14.97 Å at 120° (1.94 nm²) that is 27.5 Å high.", "dft": "Plane-wave PAW DFT in our DFT code, with a cutoff of 570 eV (around which the plane waves fade out), the Γ point alone, Gaussian smearing of 0.02 eV and a dipole correction. Each gas is one molecule in a box, at the same cutoff. Structures were converged on r²SCAN+rVV10's own forces, to 0.03 eV/Å unless a doubt says otherwise, by our optimiser, in which a learned potential only chooses the next point. Each energy is then a single point with a search for lower electronic states, magnetic ones included. The values in HSE06-D3(BJ), rev-vdW-DF2, RPBE and ωB97M-V are such single points on r²SCAN+rVV10's structures, and not those methods' own minima or saddles. RPBE has no dispersion term, so can put a state that dispersion binds, as it does a large adsorbed molecule, far too high.", "search": "Each changed surface was searched with the potential PET-MAD-S 1.6, learned from r²SCAN without spin, with D3(BJ) added, in 144 to 528 relaxations from random starts, short hot dynamics, ligands placed anew and hops of anions. Only forms in which every ligand is whole and bonded to the reacting atom, and no other metal atom has moved by over 1.6 Å, were counted. Those counts include a deeper search, from new starts and with more moves of anions, for the surface with 2 NMe₂ on its Y atom and 2 F fewer and the surface without its Y atom and 3 F. The vacancy was also searched without the limit on moves, which found nothing over 0.1 eV below the given form. More starts were then made from these states' forms and their relatives' (with other ligands, or more or fewer, on this slab or a like one), and most were first relaxed and ranked with a second learned potential. Such a start led DFT to the given form of [the surface without its Y atom and 3 F]. This record's counts and times leave out that ranking, and the starts that weren't kept. Molecules' shapes and spins were searched with the learned potential OrbMol-v2. DFT relaxed the lowest one or few of each, and its own lowest is given. A lower form may exist."}, "known_errors": ["This sort missed our check against the temperatures at which chlorosilanes and TiCl₄ begin to etch fluoride powders, which tests only an order. Over 17 cases, the energy of an atom's whole removal from one flat face in r²SCAN+rVV10 put 28 of 38 like pairs (74%) in the measured order, where the mark was 75% and chance gives 50%. Those cases rest on seven slabs, and no other ligand or sort of surface was tested.", "A search with twice the effort and another seed led DFT to a form of one of the changed surfaces over 0.1 eV lower in 11 of 46 repeated cases (by up to 1.33 eV). Those repeats were made without any deeper search. On halides, slabs with 1.5 to 2.1 times the atoms changed 12 cases' energies by 0.076 eV on average (2.1% of their mean size), and by at most 0.22. VASP, on the same structures and where it found the same total moments, changed 26 cases' energies by 0.035 eV on average (1.3% of their mean size), and by at most 0.18. A finer k-mesh changed 24 cases' energies by 0.007 eV on average (0.2% of their mean size), and by at most 0.08.", "With two or more ligands on the atom, one search alone can miss a far lower form. ", "Molecules and crystals passed our check of the changes between like cases, against measured or tabulated enthalpies, which include the vibrations that these energies lack. r²SCAN+rVV10's mean errors, with their shares of the enthalpies' mean size, were 0.17 eV (5%) for 19 sublimations of halides, 0.10 eV (9%) for 13 gaseous dimers and adducts, 0.31 eV (33%) for 9 gas reactions that each exchange two to four F for Cl (half of it from InF₃ alone) and 0.33 eV (35%) for 4 reactions that form gaseous acetylacetonates. In the first two groups its values mostly lie above the enthalpies. On r²SCAN+rVV10's structures the four shares were 4, 8, 50 and 52% in HSE06-D3(BJ); 11, 10, 39 and 46% in rev-vdW-DF2; 43, 42, 41 and 53% in RPBE; 4, 5, 35 and 24% in ωB97M-V.", "Energies are electronic ones, extrapolated to no smearing, with no zero-point, thermal or entropy terms and no spin–orbit coupling. They hold for this slab and coverage, and the slab's size wasn't varied for this case.", "These are differences between minima. No barrier was calculated, nor any decomposition of the ligands, and each gas is the one written molecule, though some would condense or form larger ones."], "values": [{"quantity": "energy to take up the last ligand from its acid", "definition": "[the surface with 1 NMe₂ on its Y atom and 1 F fewer] + HNMe₂ → [the surface with 2 NMe₂ on its Y atom and 2 F fewer] + HF", "eV": {"r²SCAN+rVV10": 2.12, "HSE06-D3(BJ)": 1.95, "rev-vdW-DF2": 2.09, "RPBE": 2.78, "ωB97M-V": 2.09}, "agreement": "The 4 methods with dispersion agree on the sign, and span 0.17 eV, or 8% of r²SCAN+rVV10's value. RPBE, without dispersion, has the same sign as r²SCAN+rVV10."}, {"quantity": "energy for the atom to leave with its ligands", "definition": "[the surface with 2 NMe₂ on its Y atom and 2 F fewer] → [the surface without its Y atom and 3 F] + YF(NMe₂)₂", "eV": {"r²SCAN+rVV10": 7.28, "HSE06-D3(BJ)": 7.2, "rev-vdW-DF2": 6.32, "RPBE": 3.37, "ωB97M-V": 7.67}, "agreement": "The 4 methods with dispersion agree on the sign, and span 1.35 eV, or 19% of r²SCAN+rVV10's value. RPBE, without dispersion, has the same sign as r²SCAN+rVV10."}, {"quantity": "energy for the atom to leave as its plain halide", "definition": "[the starting surface] → [the surface without its Y atom and 3 F] + YF₃", "eV": {"r²SCAN+rVV10": 8.57, "HSE06-D3(BJ)": 8.31, "rev-vdW-DF2": 7.67, "RPBE": 5.84, "ωB97M-V": 8.84}, "agreement": "The 4 methods with dispersion agree on the sign, and span 1.17 eV, or 14% of r²SCAN+rVV10's value. RPBE, without dispersion, has the same sign as r²SCAN+rVV10."}, {"quantity": "energy of the whole removal from this site", "definition": "[the starting surface] + 2 HNMe₂ → [the surface without its Y atom and 3 F] + YF(NMe₂)₂ + 2 HF", "eV": {"r²SCAN+rVV10": 11.42, "HSE06-D3(BJ)": 11.03, "rev-vdW-DF2": 10.42, "RPBE": 8.74, "ωB97M-V": 11.74}, "agreement": "The 4 methods with dispersion agree on the sign, and span 1.32 eV, or 12% of r²SCAN+rVV10's value. RPBE, without dispersion, has the same sign as r²SCAN+rVV10."}, {"quantity": "energy to take up the last ligand from another reagent", "definition": "[the surface with 1 NMe₂ on its Y atom and 1 F fewer] + Ga(NMe₂)₃ → [the surface with 2 NMe₂ on its Y atom and 2 F fewer] + GaF(NMe₂)₂", "eV": {"r²SCAN+rVV10": 1.38, "HSE06-D3(BJ)": 1.27, "rev-vdW-DF2": 1.4, "RPBE": 1.87, "ωB97M-V": 1.39}, "agreement": "The 4 methods with dispersion agree on the sign, and span 0.13 eV, or 9% of r²SCAN+rVV10's value. RPBE, without dispersion, has the same sign as r²SCAN+rVV10."}, {"quantity": "energy of the whole removal from this site by that reagent", "definition": "[the starting surface] + 2 Ga(NMe₂)₃ → [the surface without its Y atom and 3 F] + YF(NMe₂)₂ + 2 GaF(NMe₂)₂", "eV": {"r²SCAN+rVV10": 9.95, "HSE06-D3(BJ)": 9.67, "rev-vdW-DF2": 9.04, "RPBE": 6.92, "ωB97M-V": 10.35}, "agreement": "The 4 methods with dispersion agree on the sign, and span 1.31 eV, or 13% of r²SCAN+rVV10's value. RPBE, without dispersion, has the same sign as r²SCAN+rVV10."}], "notes": ["In the search for the surface with 2 NMe₂ on its Y atom and 2 F fewer, the learned potential met a form 0.98 eV below its own lowest, in which a ligand was no longer bonded to the reacting atom, and which DFT didn't calculate. That form was passed over, so the state may be metastable."], "states": {"about": "All of these are r²SCAN+rVV10's, unless a key names another method. An atom's number is its place in the cell, and a bonded neighbour is any atom within about 1.3 times the sum of the covalent radii. A slab's gap and edges are those of the whole thin slab at its k-points, surface states and underside included, so they aren't the material's own. Where a molecule has no bound empty level, its LUMO is a state of its box. The dipole is the whole cell's, and is positive where its positive end is on top. Numbers differ from state to state. Positions are those of the reacting atom, its ligands and their bonded neighbours, or of the atoms around a vacancy, with the vacuum along +z.", "each": [{"state": "the starting surface", "formula": "Y₄₈O₆₆F₁₂", "bonded_neighbours_Å": {"Y102": "O86 2.19, O85 2.19, O84 2.19, F121 2.33, F123 2.33, F122 2.33"}, "bonds_that_tie_it_to_the_surface_Å": {"Y102": [2.19, 2.19, 2.19, 2.33, 2.33, 2.33]}, "bader_charges_e": {"Y102": 2.26}, "gap_eV": {"r²SCAN+rVV10": 4.25, "HSE06-D3(BJ)": 5.17}, "band_edges_from_the_vacuum_eV": {"r²SCAN+rVV10": {"highest_filled": -6.06, "lowest_empty": -1.8}, "HSE06-D3(BJ)": {"highest_filled": -6.75, "lowest_empty": -1.59}}, "dipole_e_Å": 0.07, "positions_Å": "O84 9.13 14.06 12.33; O85 7.61 10.98 12.33; O86 5.71 13.84 12.33; Y102 7.48 12.96 13.26; F121 7.43 14.99 14.40; F122 9.27 11.99 14.40; F123 5.75 11.90 14.40"}, {"state": "the surface with 1 NMe₂ on its Y atom and 1 F fewer", "formula": "Y₄₈C₂H₆NO₆₆F₁₁", "other_starts_relaxed_by_dft_lie_higher_by_eV": [0.0, 0.01], "bonded_neighbours_Å": {"Y102": "O86 2.18, O85 2.18, O84 2.21, F122 2.37, F121 2.38, H132 2.38, N126 2.54, C128 2.84"}, "bonds_that_tie_it_to_the_surface_Å": {"Y102": [2.18, 2.18, 2.21, 2.37, 2.38]}, "ligands'_bonds_to_metal_atoms_Å": ["NMe₂: N126–Y99 2.74, N126–Y102 2.54, N126–Y109 2.61, C127–Y99 2.85, C128–Y102 2.84"], "rise_from_its_starting_place_Å": 0.03, "bader_charges_e": {"Y102": 2.22, "N126": -1.3, "sum over the ligands": -0.76}, "gap_eV": {"r²SCAN+rVV10": 3.74, "HSE06-D3(BJ)": 4.59}, "dipole_e_Å": 0.22}, {"state": "the surface with 2 NMe₂ on its Y atom and 2 F fewer", "formula": "Y₄₈C₄H₁₂N₂O₆₆F₁₀", "other_starts_relaxed_by_dft_lie_higher_by_eV": [0.0, 0.0, 0.0], "bonded_neighbours_Å": {"Y102": "O84 2.17, O85 2.21, O86 2.22, H137 2.39, F121 2.42, N125 2.50, N134 2.62, C135 2.90"}, "bonds_that_tie_it_to_the_surface_Å": {"Y102": [2.17, 2.21, 2.22, 2.42]}, "ligands'_bonds_to_metal_atoms_Å": ["NMe₂: N125–Y100 2.73, N125–Y102 2.50, N125–Y110 2.71, C126–Y110 2.71", "NMe₂: N134–Y101 2.54, N134–Y102 2.62, N134–Y111 2.72"], "rise_from_its_starting_place_Å": 0.12, "bader_charges_e": {"Y102": 2.19, "N125": -1.29, "N134": -1.29, "sum over the ligands": -1.53}, "gap_eV": {"r²SCAN+rVV10": 3.54, "HSE06-D3(BJ)": 4.38}, "band_edges_from_the_vacuum_eV": {"r²SCAN+rVV10": {"highest_filled": -5.11, "lowest_empty": -1.57}, "HSE06-D3(BJ)": {"highest_filled": -5.73, "lowest_empty": -1.35}}, "dipole_e_Å": 0.31, "positions_Å": "O84 9.12 14.05 12.38; O85 7.63 11.04 12.38; O86 5.71 13.86 12.38; Y100 11.09 12.88 13.20; Y101 5.70 16.12 13.24; Y102 7.50 13.01 13.37; Y110 9.17 9.72 13.53; Y111 9.48 16.05 13.57; F121 5.65 11.81 14.38; N125 9.18 12.03 14.96; C126 8.46 11.05 15.78; C127 10.11 12.65 15.91; H128 9.12 10.24 16.17; H129 7.62 10.57 15.26; H130 8.02 11.51 16.68; H131 10.83 11.93 16.32; H132 9.57 13.08 16.77; H133 10.67 13.50 15.49; N134 7.31 15.11 14.91; C135 6.83 14.18 15.94; C136 7.48 16.36 15.68; H137 6.68 13.15 15.61; H138 5.86 14.50 16.35; H139 7.53 14.12 16.79; H140 7.79 17.20 15.07; H141 8.22 16.25 16.49; H142 6.54 16.67 16.17"}, {"state": "HNMe₂", "formula": "C₂H₇N", "bonded_neighbours_Å": {"H1": "N2 1.01"}, "bader_charges_e": {"H1": 0.34, "N2": -1.03}}, {"state": "HF", "formula": "HF", "bonded_neighbours_Å": {"H1": "F2 0.92"}, "bader_charges_e": {"H1": 0.72, "F2": -0.72}}, {"state": "the surface without its Y atom and 3 F", "formula": "Y₄₇O₆₆F₉", "other_starts_relaxed_by_dft_lie_higher_by_eV": [0.17, 0.38, 0.61], "bonded_neighbours_Å": {"O85": "Y109 2.07, Y61 2.15, Y99 2.30", "O84": "Y110 2.07, Y59 2.15, Y100 2.30", "O86": "Y108 2.07, Y60 2.15, Y101 2.31", "F121": "Y109 2.23, Y100 2.24", "F122": "Y108 2.23, Y99 2.24", "F120": "Y110 2.23, Y101 2.24", "Y110": "O84 2.07, O117 2.23, O88 2.24, O92 2.28, F120 2.23", "Y108": "O86 2.07, O119 2.23, O89 2.23, O90 2.28, F122 2.23"}, "gap_eV": {"r²SCAN+rVV10": 3.64, "HSE06-D3(BJ)": 4.48}, "dipole_e_Å": 0.29, "positions_Å": "O84 9.35 14.15 12.23; O85 7.58 10.74 12.23; O86 5.52 13.98 12.23; Y108 4.05 13.18 13.46; Y110 9.39 15.81 13.46; F120 7.50 15.48 14.60; F121 9.66 11.68 14.60; F122 5.29 11.71 14.60"}, {"state": "YF(NMe₂)₂", "formula": "YC₄H₁₂N₂F", "other_starts_relaxed_by_dft_lie_higher_by_eV": [0.0], "bonded_neighbours_Å": {"Y1": "F2 2.02, N12 2.15, N3 2.15"}, "bader_charges_e": {"Y1": 2.13, "F2": -0.79, "N3": -1.29, "N12": -1.29}, "homo_lumo_gap_eV": {"r²SCAN+rVV10": 2.97, "HSE06-D3(BJ)": 3.57}, "positions_Å": "Y1 8.15 10.20 7.70; F2 7.54 10.24 5.77; N3 8.60 8.31 8.60; C4 9.05 7.97 9.93; C5 8.44 7.12 7.79; H6 9.18 8.86 10.55; H7 10.02 7.44 9.92; H8 8.34 7.30 10.45; H9 8.10 7.38 6.78; H10 7.70 6.42 8.21; H11 9.39 6.56 7.68; N12 8.36 12.05 8.78; C13 8.06 13.31 8.15; C14 8.79 12.24 10.15; H15 7.73 13.17 7.11; H16 8.93 13.98 8.12; H17 7.26 13.86 8.67; H18 9.01 11.28 10.62; H19 8.02 12.73 10.76; H20 9.69 12.86 10.22"}, {"state": "YF₃", "formula": "YF₃", "bonded_neighbours_Å": {"Y1": "F2 1.99, F4 1.99, F3 1.99"}, "bader_charges_e": {"Y1": 2.32, "F4": -0.77}}, {"state": "Ga(NMe₂)₃", "formula": "GaC₆H₁₈N₃", "bonded_neighbours_Å": {"Ga1": "N11 1.81, N20 1.81, N2 1.81"}, "bader_charges_e": {"Ga1": 1.65, "N20": -1.27}}, {"state": "GaF(NMe₂)₂", "formula": "GaC₄H₁₂N₂F", "bonded_neighbours_Å": {"Ga1": "F2 1.76, N3 1.79, N12 1.79"}, "bader_charges_e": {"Ga1": 1.75, "F2": -0.75, "N12": -1.28}}]}, "run_times": ["r²SCAN+rVV10 relaxation in our DFT code, with the learned potential PET-MAD choosing the steps, 14 runs (122 to 142 atoms): 54 to 176 s each on 16 vCPUs (AMD EPYC, AMD EPYC 9755, Intel Xeon).", "r²SCAN+rVV10 single point in our DFT code, with a search for lower electronic states, 14 runs (122 to 142 atoms): 121 to 283 s each on 16 vCPUs (AMD EPYC, AMD EPYC 9755, Intel Xeon, Intel Xeon 6975P-C).", "search for low forms with the learned potential PET-MAD and D3(BJ), 7 runs (122 to 142 atoms): 1,302 to 2,881 s each on 16 vCPUs (AMD EPYC, Intel Xeon).", "search for low forms with the learned potential PET-MAD and D3(BJ) (126 atoms): 2,419 s on 32 vCPUs (AMD EPYC).", "rev-vdW-DF2 single point in our DFT code, with a search for lower electronic states, 4 runs (122 to 142 atoms): 57 to 161 s each on 16 vCPUs (AMD EPYC, AMD EPYC 9755).", "RPBE single point in our DFT code, with a search for lower electronic states, 4 runs (122 to 142 atoms): 57 to 200 s each on 16 vCPUs (AMD EPYC, AMD EPYC 9755, Intel Xeon).", "HSE06-D3(BJ) single point in our DFT code, with a search for lower electronic states (126 atoms): 28 s on one H200.", "ωB97M-V single point in our DFT code, with a search for lower electronic states (126 atoms): 46 s on one H200.", "HSE06-D3(BJ) single point in our DFT code, with a search for lower electronic states, 3 runs (122 to 142 atoms): 22 to 25 s each on one H100.", "ωB97M-V single point in our DFT code, with a search for lower electronic states, 3 runs (122 to 142 atoms): 55 to 58 s each on one H100.", "search for a molecule's low forms with the learned potential OrbMol-v2, 6 runs (2 to 28 atoms): 13 to 105 s each on 8 vCPUs (AMD EPYC, Intel Xeon).", "r²SCAN+rVV10 relaxation of a molecule in our DFT code, with the learned potential OrbMol-v2 choosing the steps, 7 runs (2 to 28 atoms): 12 to 196 s each on 16 vCPUs (AMD EPYC, Intel Xeon).", "r²SCAN+rVV10 single point of a molecule in our DFT code, with a search for lower electronic states, 3 runs (2 to 10 atoms): 32 to 41 s each on 8 vCPUs (AMD EPYC).", "rev-vdW-DF2 single point of a molecule in our DFT code, with a search for lower electronic states, 3 runs (2 to 10 atoms): 18 to 26 s each on 8 vCPUs (AMD EPYC).", "RPBE single point of a molecule in our DFT code, with a search for lower electronic states, 3 runs (2 to 10 atoms): 9 to 13 s each on 8 vCPUs (AMD EPYC).", "HSE06-D3(BJ) single point of a molecule in our DFT code, with a search for lower electronic states, 3 runs (2 to 10 atoms): 19 to 29 s each on 8 vCPUs (AMD EPYC).", "ωB97M-V single point of a molecule in our DFT code, with a search for lower electronic states, 3 runs (2 to 10 atoms): 66 to 103 s each on 8 vCPUs (AMD EPYC).", "r²SCAN+rVV10 single point of a molecule in our DFT code, with a search for lower electronic states, 4 runs (20 to 28 atoms): 36 to 411 s each on 16 vCPUs (AMD EPYC, Intel Xeon).", "rev-vdW-DF2 single point of a molecule in our DFT code, with a search for lower electronic states, 3 runs (20 to 28 atoms): 24 to 43 s each on 16 vCPUs (AMD EPYC, Intel Xeon).", "RPBE single point of a molecule in our DFT code, with a search for lower electronic states, 3 runs (20 to 28 atoms): 15 to 23 s each on 16 vCPUs (AMD EPYC, Intel Xeon).", "HSE06-D3(BJ) single point of a molecule in our DFT code, with a search for lower electronic states (20 atoms): 16 s on one H100.", "ωB97M-V single point of a molecule in our DFT code, with a search for lower electronic states (20 atoms): 23 s on one H100.", "HSE06-D3(BJ) single point of a molecule in our DFT code, with a search for lower electronic states, 2 runs (20 to 28 atoms): 13 to 15 s each on one H200.", "ωB97M-V single point of a molecule in our DFT code, with a search for lower electronic states, 2 runs (20 to 28 atoms): 17 to 29 s each on one H200."]}